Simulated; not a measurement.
{"formula": "Ca3InO", "space_group": "P6_3/mmc", "property": "relaxed structure and formation energy", "method": {"name": "r²SCAN", "program": "dft", "known_error": "On compounds other than oxides and halides in our tests, it missed measured formation enthalpies by 0.06 eV per atom and volumes by 1.6% on average. Its competing phases and elements may have used one too. Put on one zero, their energies agreed within 0.13 meV per atom in nine of ten, but about one magnetic run in fifty ended in another state."}, "notes": ["A learned potential took the relaxation's first steps, and DFT finished it. No distortion of lower symmetry was looked for, except any that an order of spins or orbitals brings, so the crystal may be unstable against one.", "The hull is built from a list of measured and predicted phases of these elements, in the same method. Most of those were relaxed by a learned potential and then loosely by DFT, which in a few left the potential's cell as it was.", "The states at the Fermi level are averaged over about 0.1 eV.", "The formation energy is relative to fcc Ca, tetragonal In and O₂ molecules.", "r²SCAN can give a metal moments that are too large, or that the real one lacks, and can choose the wrong order."], "values": {"formation_energy_eV_per_atom": -1.552, "energy_above_hull_meV_per_atom": 22, "cohesive_energy_eV_per_atom": 3.85, "band_gap_eV": 0.0, "states_at_fermi_level_per_eV_per_atom": 0.35, "unenhanced_sommerfeld_coefficient_mJ_per_K2_per_mol_of_atoms": 0.83, "density_g_per_cm3": 3.49, "volume_Å3_per_atom": 23.92, "magnetic_order": "ferromagnetic", "kind_of_order_is_decided_in_this_method": true, "net_moment_μB_per_formula_unit": 0.8, "dimensions_of_bonding": 3, "is_polar": false, "nearest_neighbours_Å": {"Ca–O": 2.38, "Ca–In": 3.45}, "neighbours": {"Ca": "2 O at 2.38 Å (75° apart), 6 Ca (2 at 3.27 and 4 at 3.46 Å) and 4 In (2 at 3.45 and 2 at 3.58 Å)", "In": "12 Ca (6 at 3.45 and 6 at 3.58 Å) [anticuboctahedron]", "O": "6 Ca at 2.38 Å [OCa₆ octahedron, angles 87 to 93°]"}, "lowest_mixture_of_other_formulas": [{"formula": "Ca7In3O2", "space_group": "Cmmm", "share_of_atoms": 0.533, "formation_energy_eV_per_atom": -1.414, "structure_is_by_analogy": true}, {"formula": "Ca8In3", "space_group": "P-1", "share_of_atoms": 0.244, "formation_energy_eV_per_atom": -0.423, "structure_is_from": "the Materials Project"}, {"formula": "CaO", "space_group": "Fm-3m", "share_of_atoms": 0.222, "formation_energy_eV_per_atom": -3.219, "structure_is_from": "the Materials Project"}], "energy_above_that_mixture_meV_per_atom": 20}, "structure": {"cell": {"a": 6.906, "c": 5.792}, "sites": [["Ca", "6h", 0.8422, 0.6844, 0.25], ["In", "2c", "1/3", "2/3", 0.25], ["O", "2a", 0, 0, 0]], "relaxed_in": "r²SCAN", "before_relaxation": {"source": "a calculated one from the Alexandria database", "space_group": "P6_3/mmc", "cell": {"a": 6.943, "c": 5.847}, "sites": [["Ca", "6h", 0.8419, 0.6838, 0.25], ["In", "2c", "1/3", "2/3", 0.25], ["O", "2a", 0, 0, 0]]}}, "notes_on_the_results": {"notes": ["The crystal lies 22 meV per atom above another structure of this formula, one from Alexandria in space group Pm-3m. That structure has a formation energy of −1.575 eV per atom and 23.0 Å³ per atom, and is listed with 5 atoms in its primitive cell. On its own mesh of k-points, that structure's gap is zero in r²SCAN (a full calculation may find another magnetic order, and a gap that differs by about 1 eV)."]}, "run_times": {"relaxation_and_ground_state": ["The learned potential PET-MAD, first guess at the structure, which DFT may not use (10 atoms): 15 s on 4 vCPUs (AMD EPYC).", "r²SCAN single point, 6 runs (10 atoms): from 7 s (150 k-points, light settings) to 29 s (150 k-points, spin-polarised, light settings) on 4 vCPUs (AMD EPYC), summing to 1.7 min.", "r²SCAN single point, 6 runs (spin-polarised): from 10 s (20 atoms, 75 k-points, light settings) to 71 s (20 atoms, 288 k-points) on 16 vCPUs (AMD EPYC), summing to 2.2 min.", "r²SCAN relaxation, 2 runs (spin-polarised, 4 steps): 15 s (10 atoms, 252 k-points) and 65 s (20 atoms, 288 k-points) on 16 vCPUs (AMD EPYC).", "r²SCAN single point with band energies (10 atoms, 576 k-points, bands at 106 k-points, spin-polarised): 29 s on 16 vCPUs (AMD EPYC).", "Together these used 73 vCPU-minutes."]}}